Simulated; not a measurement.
{"formula": "HgCd5Br12", "space_group": "C2/m", "property": "electric field gradients and quadrupole couplings", "method": {"name": "r²SCAN+rVV10", "program": "dft", "known_error": "These runs use's own PAW data, which differ from the ground state's."}, "notes": ["The gradients are for atoms at rest. Vzz is the tensor's principal value of largest size. A coupling is the size of eQVzz/h, for the isotope's tabulated quadrupole moment Q (Stone, IAEA, INDC(NDS)-0833, 2021). A site's number counts its element's sites in the structure's order.", "Spin–orbit coupling is left out, which can move the gradients at and beside Hg. In our tests it moved some heavy elements' by next to nothing, and Bi's in Bi₂Se₃ by over half.", "We haven't compared a gradient at Hg with measurement, so the known error doesn't cover it.", "The remaining notes are on the crystal's structure and ground state.", "The gap of a halide in r²SCAN+rVV10 is typically 25 to 35% too narrow, by our tests.", "With spin–orbit coupling a gap in r²SCAN+rVV10 is usually too narrow, so it needn't be nearer the real one than the gap without."], "caution": "Some of these results are doubtful; see the notes after them.", "structure": {"cell": {"a": 6.909, "b": 11.968, "c": 12.767, "beta": 100.38}, "sites": [["Hg", "2a", 0, 0, 0], ["Cd", "2d", 0, 0.5, 0.5], ["Cd", "4g", 0, 0.3333, 0], ["Cd", "4h", 0, 0.1665, 0.5], ["Br", "4i", 0.1251, 0, 0.3754], ["Br", "4i", 0.296, 0, 0.8742], ["Br", "8j", 0.1253, 0.3333, 0.3757], ["Br", "8j", 0.211, 0.169, 0.1259]], "relaxed_in": "r²SCAN+rVV10", "starting_structure": "a calculated one from the Alexandria database"}, "values": {"sites": {"Hg": {"Vzz_1e21_V_per_m2": 1.82, "asymmetry": 0.06, "Vzz_axis": "at 55° to its shortest bond (to Br)", "isotope": "201Hg", "quadrupole_coupling_size_MHz": 17.0, "highest_NQR_line_MHz": 8.51}, "Cd1": {"Vzz_1e21_V_per_m2": 0.86, "asymmetry": 0.11}, "Cd2": {"Vzz_1e21_V_per_m2": 0.49, "asymmetry": 0.04}, "Cd3": {"Vzz_1e21_V_per_m2": 0.86, "asymmetry": 0.07}, "Br1": {"Vzz_1e21_V_per_m2": -4.25, "asymmetry": 0.0, "isotope": "79Br", "quadrupole_coupling_size_MHz": 31.7, "highest_NQR_line_MHz": 15.9}, "Br2": {"Vzz_1e21_V_per_m2": -5.02, "asymmetry": 0.9, "isotope": "79Br", "quadrupole_coupling_size_MHz": 37.4, "highest_NQR_line_MHz": 21.1}, "Br3": {"Vzz_1e21_V_per_m2": -4.37, "asymmetry": 0.0, "isotope": "79Br", "quadrupole_coupling_size_MHz": 32.6, "highest_NQR_line_MHz": 16.3}, "Br4": {"Vzz_1e21_V_per_m2": -4.96, "asymmetry": 0.89, "isotope": "79Br", "quadrupole_coupling_size_MHz": 37.0, "highest_NQR_line_MHz": 20.8}}}, "ground_state": {"method": "r²SCAN+rVV10", "program": "dft", "energy_above_hull_meV_per_atom": 4, "magnetic_order": "none"}, "notes_on_the_results": {"notes": ["Where the asymmetry is near 1, Vzz's sign and axis say little."]}, "run_times": {"this_property": ["r²SCAN+rVV10 single point with electric field gradients (18 atoms, 105 k-points): 1.8 min on 4 vCPUs (Intel Xeon)."]}}